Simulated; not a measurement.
{"formula": "Sr3Ce2ZrAs6", "space_group": "C2/m", "property": "electric field gradients and quadrupole couplings", "method": {"name": "r²SCAN+rVV10", "program": "dft", "known_error": "In our tests on 74 crystals, 83 quadrupole couplings of various elements lay typically 10% from the measured ones, and within 25% four times in five, though small ones can be far off."}, "notes": ["The gradients are for atoms at rest. Vzz is the tensor's principal value of largest size. A coupling is the size of eQVzz/h, for the isotope's tabulated quadrupole moment Q (Stone, IAEA, INDC(NDS)-0833, 2021). A site's number counts its element's sites in the structure's order.", "Spin–orbit coupling is left out, which can move the gradients at and beside Ce. In our tests it moved some heavy elements' by next to nothing, and Bi's in Bi₂Se₃ by over half.", "The remaining notes are on the crystal's structure and ground state.", "r²SCAN leaves the 4f electron of trivalent Ce at the Fermi level, which can make an insulator a metal. A partly filled 4f shell has several states in r²SCAN, and a calculation can end in one that is up to 0.1 eV per atom above the lowest."], "caution": "The crystal's structure or ground state is in some doubt; see the notes after the results.", "structure": {"cell": {"a": 7.296, "b": 12.639, "c": 7.468, "beta": 109.04}, "sites": [["Sr", "2a", 0, 0, 0], ["Sr", "4g", 0, 0.3316, 0], ["Ce", "4h", 0, 0.1664, 0.5], ["Zr", "2d", 0, 0.5, 0.5], ["As", "4i", 0.2513, 0, 0.718], ["As", "8j", 0.2333, 0.3391, 0.7175]], "relaxed_in": "r²SCAN+rVV10", "starting_structure": "a calculated one from the Alexandria database"}, "values": {"sites": {"Sr1": {"Vzz_1e21_V_per_m2": 2.61, "asymmetry": 0.58, "isotope": "87Sr", "quadrupole_coupling_size_MHz": 19.3, "highest_NQR_line_MHz": 3.12}, "Sr2": {"Vzz_1e21_V_per_m2": -1.87, "asymmetry": 0.58, "isotope": "87Sr", "quadrupole_coupling_size_MHz": 13.8, "highest_NQR_line_MHz": 2.23}, "Ce": {"Vzz_1e21_V_per_m2": null}, "Zr": {"Vzz_1e21_V_per_m2": 0.3, "asymmetry": 0.14, "isotope": "91Zr", "quadrupole_coupling_size_MHz": 1.27, "highest_NQR_line_MHz": 0.38}, "As1": {"Vzz_1e21_V_per_m2": 2.63, "asymmetry": 0.53, "Vzz_axis": "towards a neighbouring Zr", "isotope": "75As", "quadrupole_coupling_size_MHz": 19.8, "highest_NQR_line_MHz": 10.4}, "As2": {"Vzz_1e21_V_per_m2": 2.58, "asymmetry": 0.59, "Vzz_axis": "towards a neighbouring Zr", "isotope": "75As", "quadrupole_coupling_size_MHz": 19.4, "highest_NQR_line_MHz": 10.2}}}, "ground_state": {"method": "r²SCAN+rVV10", "program": "dft", "energy_above_hull_meV_per_atom": 5, "magnetic_order": "none"}, "notes_on_the_results": {"notes": ["In 10²¹ V/m², Vzz comes out as +3.52 (asymmetry 0.02) at Ce. That isn't given as a value, since the f shell may be partly filled, and this calculation can't be relied on for which of its orbitals are filled.", "By Löwdin's projections, As1's p orbital along the axis of Vzz holds 1.31 electrons, and the two across it 1.30 each on average; As2's p orbital along the axis of Vzz holds 1.31 electrons, and the two across it 1.30 each on average. These counts move charge from anions to cations, so they compare only between sites with like neighbours, and to about 0.03 electron. In our tests an imbalance of under 0.2 electron followed the gradient poorly.", "The remaining notes are on the crystal's structure and ground state.", "At its size, the gap in r²SCAN+rVV10 is typically 20 to 40% too narrow, by our tests, and can be under half the real one.", "Its Ce comes out tetravalent, with no moment, which is doubtful in a compound without N, O, F or Cl: in our tests Ce was trivalent in all 30 such compounds that had a gap and a measured structure, though most of their formulas ask for that. So the real crystal, if it exists, may have moments on Ce, and then a narrower gap or none, whatever the method's usual error."]}, "run_times": {"this_property": ["r²SCAN+rVV10 single point with electric field gradients (12 atoms, 5×5×5 k-mesh): 20 s on 16 vCPUs (AMD EPYC).", "r²SCAN+rVV10 single point (12 atoms, 5×5×5 k-mesh): 30 s on 16 vCPUs (Intel Xeon).", "Together these used 13 vCPU-minutes."]}}